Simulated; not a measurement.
{"formula": "CsScCrCl6", "space_group": "C2", "property": "band gap", "method": {"name": "HSE06, without phonons or spin–orbit coupling", "program": "dft", "known_error": "In our tests on 44 magnetic insulators of 3d metals, HSE06 missed the measured gap, mostly an edge of absorption, by 0.7 eV on average, and was usually too wide."}, "notes": ["The least direct gap is taken within one spin.", "Excitations within a partly filled d shell can absorb light far below this gap.", "Coordinates of k are in the reciprocal axes of the conventional cell.", "The remaining notes are on the crystal's structure and ground state.", "r²SCAN+U+rVV10 can choose the wrong magnetic order, or give one to a crystal that really has none."], "caution": "The crystal's structure or ground state is in some doubt; see the notes after the results.", "structure": {"cell": {"a": 6.657, "b": 10.902, "c": 7.766, "beta": 92.88}, "sites": [["Cs", "2a", 0, 0, 0], ["Sc", "2b", 0, 0.3452, 0.5], ["Cr", "2b", 0, 0.6848, 0.5], ["Cl", "4c", 0.128, 0.5236, 0.6839], ["Cl", "4c", 0.1714, 0.2067, 0.704], ["Cl", "4c", 0.1855, 0.8383, 0.6677]], "relaxed_in": "r²SCAN+U+rVV10 (U = 1 eV on Cr)", "starting_structure": "a calculated one from the Alexandria database"}, "values": {"band_gap_eV": 3.26, "gap_type": "indirect", "valence_top_at": "zone-boundary point k = (0, 0, 0.5)", "conduction_bottom_at": "zone-boundary point k = (0, 1, 0.5)", "least_direct_gap_eV": 3.31, "least_direct_gap_at": "zone-boundary point k = (0, 1, 0.5)", "sizes_of_the_largest_moments_within_atomic_spheres_μB": {"Cr": 3.45}}, "ground_state": {"method": "r²SCAN+U+rVV10", "program": "dft", "energy_above_hull_meV_per_atom": 42, "band_gap_eV": 1.61, "magnetic_order": "ferromagnetic", "kind_of_order_is_decided_in_this_method": false}, "notes_on_the_results": {"notes": ["Both edges belong to the majority spin.", "The remaining notes are on the crystal's structure and ground state.", "The magnetic order is undecided, since the lowest states are too close to rank with confidence."]}, "run_times": {"this_property": ["HSE06 single point with band energies (9 atoms, 30 k-points, bands at 5 k-points, spin-polarised): 42 s on 16 vCPUs (Intel Xeon)."]}}